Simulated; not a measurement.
{"formula": "Zr4CuAl2", "space_group": "I4mm", "property": "optical response and colour of a metal", "method": {"name": "r²SCAN", "program": "dft", "known_error": "In our tests on 21 metals, its reflectance near 633 nm missed the measured one by 4 percentage points in the median, but by 19 to 28 in copper, TiN and AuAl₂, and in an earlier test by 38 in VN."}, "notes": ["The spectrum is that of independent particles, without local fields or spin–orbit coupling. The free electrons' damping isn't calculated, but taken as 0.1 eV. The transitions between bands are smeared by 0.1 eV, and their lifetimes, which would smooth peaks and dips, are left out.", "A reflectance is a flat surface's at normal incidence, and the colour is that of its mirror reflection in daylight. They and ε are means over polarisations. The film is free-standing and has that mean ε, and the sunlight is AM1.5G. The sphere is far smaller than the wavelength, and a value for a range is a mean over photon energy.", "The lowest plasmon is taken as the first energy at which ε₁ rises through zero with an ε₂ under 2, or under 5 if that zero is sharp. The strongest peak of energy loss can lie far higher. Over 8 eV ε₁ often grazes zero, so the plasmon can be many eV wide, and another zero could have counted. Its energy hasn't been tested against measurement."], "values": {"unscreened_plasma_energy_of_free_electrons_eV": 3.29, "least_unscreened_plasma_energy_over_polarisations_eV": 2.62, "polarisation_of_plasmon_and_onset": "across c", "lowest_plasmon_eV": 16.1, "interband_onset_eV": null, "reflectance_percent": {"450 nm": 50, "550 nm": 54, "633 nm": 56, "650 nm": 58}, "permittivity_at_633_nm": {"ε1": -3.7, "ε2": 17}, "interband_ε2": {"0.5 eV": 83, "0.75 eV": 64, "1 eV": 47, "1.25 eV": 39, "1.5 eV": 26, "2 eV": 17, "3 eV": 14, "5 eV": 8.8}, "plasmonic_quality_−ε1/ε2_at_633_nm": 0.21, "colour_CIELAB": {"L*": 78, "a*": 0, "b*": 3, "C*": 3}, "sunlight_absorbed_by_an_opaque_piece_percent": 39, "daylight_through_a_10_nm_film_percent": 25, "width_of_hyperbolic_range_eV": 0.0, "absorption_of_a_small_sphere_in_water_um2_per_um3": {"400 to 700 nm": 16, "700 to 1350 nm": 4.6}, "mean_interband_ε2_from_800_to_2500_nm": 50}, "structure": {"cell": {"a": 3.077, "c": 28.434}, "sites": [["Zr", "2a", 0, 0, 0], ["Zr", "2a", 0, 0, 0.1279], ["Zr", "2a", 0, 0, 0.2708], ["Zr", "2a", 0, 0, 0.4173], ["Cu", "2a", 0, 0, 0.5635], ["Al", "2a", 0, 0, 0.6986], ["Al", "2a", 0, 0, 0.8435]], "relaxed_in": "r²SCAN", "starting_structure": "a calculated one from the Alexandria database"}, "ground_state": {"method": "r²SCAN", "program": "dft", "energy_above_hull_meV_per_atom": 83, "magnetic_order": "none"}, "notes_on_the_results": {"notes": ["The free electrons' plasma energy is 3.29 eV (3.6 across c and 2.6 along c). The plasmon is given for light polarised across c, where the crystal conducts best. That polarisation's ε₁ first rises through zero at 2.96 eV, but with an ε₂ of 15 that is too damped to count as a plasmon. The lowest zero that is sharp, or has little loss, is the plasmon at 16.10 eV.", "For light polarised across c, the ε₂ of the transitions between bands is already over 1 at 0.3 eV, the lowest energy that is looked at, so no onset is given. A clear window, in which it stays under 1 just above the plasmon, is looked for only where the plasmon lies under 5 eV.", "The absorption of a small sphere of it in water has no strong, clear peak between 0.5 and 5 eV, but rises to 58 μm² per μm³ by 5 eV. The sphere's plasmon needs ε₁ near −3.5 and a small ε₂.", "From 0.3 eV, the lowest energy that is looked at, to 0.93 eV, ε₁ is negative for one polarisation and positive for another, and that is the widest of several such stretches. But to count as hyperbolic it has to be larger in size than ε₂ in both, and no such range is 0.05 eV wide. Within that stretch it comes nearest at 0.38 eV, where ε is −40 + 108i across c and 27 + 78i along c."]}, "run_times": {"this_property": ["r²SCAN single point with independent-particle optics (7 atoms, 484 k-points, 242-point k-mesh for the optics, 98 bands, k·p interpolation between the k-points): 67 s on 4 vCPUs (AMD EPYC)."]}}